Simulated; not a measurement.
{"formula": "Sr6As3O2", "space_group": "I4/mmm", "property": "plasma frequency and Fermi velocity", "method": {"name": "r²SCAN+rVV10", "program": "The DFT code and BoltzTraP2 26.3.1", "known_error": "In our tests on 28 metals, its plasma frequencies missed the measured ones by 13% in the median and were mostly too high, most of all in the magnets Fe and FeSn, at 1.7 and 2.6 times the measured."}, "notes": ["BoltzTraP2 interpolated the bands from 198 irreducible k-points. The sums over the Fermi surface are at 300 K, without spin–orbit coupling. The plasma frequency is Drude's, unscreened. All electrons are taken to have one mean free path λ, which isn't calculated. Correlations that make electrons heavier are left out."], "structure": {"cell": {"a": 4.872, "c": 24.787}, "sites": [["Sr", "4e", 0, 0, 0.302], ["Sr", "8g", 0, 0.5, 0.083], ["As", "2a", 0, 0, 0], ["As", "4e", 0, 0, 0.1737], ["O", "4e", 0, 0, 0.3984]], "relaxed_in": "r²SCAN+rVV10", "starting_structure": "a calculated one from the Alexandria database"}, "values": {"plasma_frequency_eV": 1.56, "rms_fermi_velocity_1e5_m_per_s": 2.25, "resistivity_times_mean_free_path_1e-16_ohm_m2": 47.8, "lowest_plasma_frequency_eV": 0.73, "highest_plasma_frequency_eV": 1.84, "resistivity_times_mean_free_path_along_best_axis_1e-16_ohm_m2": 34.8, "resistivity_times_mean_free_path_along_worst_axis_1e-16_ohm_m2": 192}, "ground_state": {"method": "r²SCAN+rVV10", "program": "dft", "energy_above_hull_meV_per_atom": 72, "magnetic_order": "none"}, "notes_on_the_results": {"notes": ["The plasma frequency is 1.84 eV in the ab plane and 0.73 along c, with a root mean square of 1.56. On their own k-mesh, these sums have 0.50 states per eV and atom at the Fermi level.", "The resistivity times λ is 34.8 × 10⁻¹⁶ Ω m² in the ab plane and 192 along c, with a harmonic mean of 47.8."]}, "run_times": {"this_property": ["r²SCAN+rVV10 single point with band energies, 5 runs (11 atoms, 144 k-points): from 9 s (bands at 35 k-points) to 30 s (bands at 320 k-points) on 16 vCPUs (AMD EPYC), summing to 93 s.", "BoltzTraP2, band interpolation and Boltzmann transport, 3 runs (11 atoms, 5 bands): from 3 s (35 irreducible k-points) to 3 s (198 irreducible k-points) on 4 vCPUs (AMD EPYC), summing to 9 s.", "Together these used 25 vCPU-minutes."]}}